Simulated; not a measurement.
{"formula": "Ag2GaAlTe4", "space_group": "I-4", "property": "Seebeck coefficient against doping and temperature", "of": {"carriers": "holes"}, "method": {"name": "Boltzmann equation at a constant relaxation time, on r²SCAN's bands with spin–orbit coupling and without rVV10", "program": "The DFT code and BoltzTraP2 26.3.1"}, "notes": ["BoltzTraP2 interpolated the bands from 251 k-points that symmetry leaves distinct, and misses further points near the edges by about 1 meV.", "Each mass is that of one parabolic band with as many holes and the same conductivity or Seebeck coefficient.", "The values without an axis are for grains of all orientations side by side.", "While one sign of carrier conducts, the coefficient depends on how the relaxation time changes with energy, and not on its length. The second set of values has scattering in proportion to the density of states, which in doped crystals missed measurements by more, nearly always falling short, and sometimes had the wrong sign.", "Doping only moves the Fermi level in the static crystal's bands, which is crude at 10²¹ per cm³. Phonon drag and polarons are left out, and whether the crystal can be so doped or so heated isn't calculated.", "The remaining notes are on the crystal's structure and ground state.", "r²SCAN+rVV10 puts Cu's and Ag's filled d levels too high, so such a compound's gap is typically 0.6 to 1.1 eV too narrow, and can close.", "With spin–orbit coupling a gap in r²SCAN+rVV10 is usually too narrow, so it needn't be nearer the real one than the gap without."], "caution": "Some of these results are doubtful; see the notes after them.", "structure": {"cell": {"a": 6.339, "c": 12.021}, "sites": [["Ag", "2a", 0, 0, 0], ["Ag", "2c", 0, 0.5, 0.25], ["Ga", "2b", 0, 0, 0.5], ["Al", "2d", 0, 0.5, 0.75], ["Te", "8g", 0.2305, 0.25, 0.6254]], "relaxed_in": "r²SCAN+rVV10", "starting_structure": "a calculated one from the Open Quantum Materials Database"}, "values": {"net_doping_per_cm3": [1e+18, 1e+19, 1e+20, 1e+21], "seebeck_coefficient_microvolt_per_K": {"300 K": [394, 217, 104, 37], "600 K": [541, 348, 184, 71], "900 K": [617, 427, 244, 101]}, "seebeck_coefficient_with_scattering_by_density_of_states_microvolt_per_K": {"300 K": [298, 122, 38, 5], "600 K": [424, 233, 88, 12], "900 K": [467, 309, 137, 25]}, "seebeck_coefficient_by_axis_microvolt_per_K": {"a": {"300 K": [418, 237, 110, 35], "600 K": [555, 360, 188, 68], "900 K": [622, 431, 244, 96]}, "c": {"300 K": [367, 190, 93, 40], "600 K": [519, 328, 176, 78], "900 K": [609, 419, 242, 110]}}, "conductivity_over_relaxation_time_1e18_per_ohm_m_s": {"300 K": [0.064, 0.6, 4.8, 36], "600 K": [0.051, 0.5, 4.5, 34], "900 K": [0.044, 0.43, 4.1, 31]}, "conductivity_over_relaxation_time_by_axis_1e18_per_ohm_m_s": {"a": {"300 K": [0.051, 0.5, 4.8, 36], "600 K": [0.047, 0.47, 4.5, 34], "900 K": [0.042, 0.42, 4.0, 30]}, "c": {"300 K": [0.091, 0.78, 4.9, 37], "600 K": [0.058, 0.56, 4.6, 35], "900 K": [0.046, 0.46, 4.2, 32]}}, "undoped_seebeck_coefficient_microvolt_per_K": {"600 K": -490, "900 K": -269}, "undoped_seebeck_coefficient_with_scattering_by_density_of_states_microvolt_per_K": {"600 K": -843, "900 K": -550}, "undoped_seebeck_coefficient_by_axis_microvolt_per_K": {"a": {"600 K": -519, "900 K": -292}, "c": {"600 K": -438, "900 K": -222}}, "undoped_conductivity_over_relaxation_time_1e18_per_ohm_m_s": {"600 K": 9.4e-05, "900 K": 0.0057}, "undoped_conductivity_over_relaxation_time_by_axis_1e18_per_ohm_m_s": {"a": {"600 K": 9.2e-05, "900 K": 0.0057}, "c": {"600 K": 9.8e-05, "900 K": 0.0057}}, "undoped_carriers_of_each_sign_per_cm3": {"600 K": 450000000000000.0, "900 K": 4e+16}, "fermi_level_below_the_valence_band_top_eV": {"300 K": [-0.05, 0.02, 0.13, 0.36], "600 K": [-0.18, -0.05, 0.09, 0.35], "900 K": [-0.34, -0.15, 0.04, 0.32]}, "conductivity_mass_in_electron_masses": {"300 K": [0.44, 0.47, 0.58, 0.78], "600 K": [0.55, 0.56, 0.62, 0.83], "900 K": [0.65, 0.65, 0.69, 0.91]}, "seebeck_mass_in_electron_masses": {"300 K": [0.46, 0.51, 0.81, 1.2], "600 K": [0.72, 0.75, 0.9, 1.2], "900 K": [0.91, 0.92, 1.0, 1.2]}, "highest_power_factor_over_relaxation_time_1e10_W_per_m_K2_s": {"300 K": 5.8, "600 K": 19, "900 K": 34}, "doping_at_that_power_factor_per_cm3": {"300 K": 2e+20, "600 K": 4e+20, "900 K": 5e+20}, "seebeck_coefficient_at_that_power_factor_microvolt_per_K": {"300 K": 73, "600 K": 106, "900 K": 134}, "with_a_coefficient_of_at_least_100_microvolt_per_K": {"highest_power_factor_over_relaxation_time_1e10_W_per_m_K2_s": {"300 K": 5.3}, "doping_at_that_power_factor_per_cm3": {"300 K": 1e+20}, "seebeck_coefficient_at_that_power_factor_microvolt_per_K": {"300 K": 101}}, "gap_of_these_bands_eV": 1.05}, "ground_state": {"method": "r²SCAN+rVV10", "program": "dft", "energy_above_hull_meV_per_atom": 1, "magnetic_order": "none"}, "notes_on_the_results": {"notes": ["The bands have a gap of 1.05 eV, against a gap of 1.22 eV without spin–orbit coupling.", "Within 0.3 eV of their top, the valence bands have maxima at Γ (one valley) and at Γ (one valley, 0.13 eV lower).", "The undoped values hang on the gap, and the coefficient above all on the assumption that electrons and holes have the same relaxation time. At 600 and 900 K they hold only for a perfect crystal, since a real one's defects can outnumber so few carriers. At 600 K the coefficient can be tens of μV/K off, since the sums count no state over 18 kT from the Fermi level. At 300 K the gap is too wide for the sums to give them.", "The highest power factor is sought among the dopings of 10¹⁷ to 10²¹ per cm³ that give the coefficient the carriers' own sign, and leave the Fermi level within 0.5 eV of the gap. At 300 K its coefficient is under 100 μV/K in size, so the carriers' own conduction of heat would leave a poor thermoelectric."], "on_the_method": {"known_error": "In our only tests with gaps over 1 eV in r²SCAN, on three oxides and TiCoSb, whose gaps reach 2.2 eV, it fell short of all 14 measured coefficients, typically by a third."}}, "run_times": {"this_property": ["r²SCAN single point, 2 runs (8 atoms): 11 s (36 k-points) and 14 s (144 k-points) on 4 vCPUs.", "r²SCAN single point with band energies, 2 runs (8 atoms, 36 k-points): 11 s (bands at 18 k-points) and 19 s (bands at 62 k-points) on 4 vCPUs (AMD EPYC).", "r²SCAN+SOC single point with band energies, 4 runs (8 atoms, 36 k-points): from 15 s (bands at 24 k-points) to 49 s (bands at 113 k-points) on 16 vCPUs (AMD EPYC), summing to 2.2 min.", "BoltzTraP2, band interpolation and Boltzmann transport (8 atoms, 12 bands, 251 irreducible k-points): 12 s on 4 vCPUs (AMD EPYC).", "BoltzTraP2, band interpolation and search for valleys (8 atoms, 12 bands, 251 irreducible k-points): 10 s on 4 vCPUs (AMD EPYC).", "Together these used 41 vCPU-minutes."]}}